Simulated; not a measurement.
{"formula": "Cs2Ni3F8", "space_group": "C2/m", "property": "orbital make-up of the electronic states", "method": {"name": "r²SCAN+U (U = 2.4 eV on Ni), with Löwdin's projections of the states", "program": "our DFT code", "known_error": "In our tests on eleven compounds of Cr to Ni, VASP's U, which acts on other orbitals than our DFT code's, gave the d states 1 to 9 points more of the valence edge, in one made the lowest empty state another band's, and moved the d states' centre up by up to 0.4 eV and the anion's p down by up to 0.6 in the five where those were compared, while another choice of orbitals often changes a share by 10 to 60% of itself."}, "notes": ["Our DFT code projects the states on free atoms' orbitals, made orthogonal by Löwdin's method, and our own script averages over energy, so counts and shares are approximate.", "A shell's centre is the mean energy of the middle 80% of its filled states, over all its element's atoms, and its marks are the means around their 10% and 90% points. Its count includes its share of the bonds, so a formally empty shell has one too.", "What a shell has below the lowest energy that is counted, as in the 2s bands of N, O and F, is left out, so its count can be short.", "Energies are from the valence-band top, and states are counted down to −12 eV, or −17 for Cs 5p. A shell may have gaps between its marks, so its centre is a mean and needn't be a level. Weight in a distant band can pull a mark far out, and the centre too.", "The U lowers the filled states of the shell that it acts on and raises the empty ones, so these figures depend on its size.", "The shares of the highest filled and the lowest empty state are means over any states that are degenerate with them. Those within 0.3 eV can differ, since a flatter band nearby can outweigh that state.", "The rest of the states lies in shells that aren't named, such as most elements' outer s, or in no orbital, as between the atoms. Most metals' empty p shells aren't projected on, so their neighbours' counts and shares take in part of that weight.", "The empty d shell of Cs isn't projected on, so the other atoms' shares take in part of that weight.", "These states are calculated without spin–orbit coupling, which would split Cs 5p.", "The remaining notes are on the crystal's structure and ground state.", "In our tests on five chlorides and bromides, the gap in r²SCAN with a U was up to 1.5 eV too narrow. We have tested no fluoride, whose gap may be several eV too narrow.", "r²SCAN+U can choose the wrong magnetic order, or give one to a crystal that really has none."], "caution": "The crystal's structure or ground state is in some doubt; see the notes after the results.", "structure": {"cell": {"a": 13.901, "b": 6.248, "c": 5.392, "beta": 107.94}, "sites": [["Cs", "4i", 0.2735, 0, 0.8141], ["Ni", "2a", 0, 0, 0], ["Ni", "4h", 0, 0.2547, 0.5], ["F", "4i", 0.0796, 0, 0.3959], ["F", "4i", 0.4111, 0, 0.5293], ["F", "8j", 0.0786, 0.219, 0.8752]], "relaxed_in": "r²SCAN+U (U = 2.4 eV on Ni)", "starting_structure": "a calculated one from the Alexandria database"}, "values": {"filled_shells": {"Cs 5p": {"electrons_per_atom": 6.0, "centre_eV": -5.97, "lower_mark_eV": -6.5, "upper_mark_eV": -4.2}, "Ni 3d": {"electrons_per_atom": 8.1, "centre_eV": -1.78, "lower_mark_eV": -4.7, "upper_mark_eV": -0.3}, "F 2p": {"electrons_per_atom": 5.8, "centre_eV": -2.84, "lower_mark_eV": -4.8, "upper_mark_eV": -0.9}}, "shares_within_0.3_eV_of_the_valence_band_top_percent": {"Ni 3d": 62, "F 2p": 37, "the rest": 1}, "shares_within_0.3_eV_of_the_conduction_band_bottom_percent": {"Ni 3d": 88, "F 2p": 8, "the rest": 4}, "shares_of_the_highest_filled_state_percent": {"F 2p": 49, "Ni 3d": 49, "the rest": 2}, "shares_of_the_lowest_empty_state_percent": {"Ni 3d": 89, "F 2p": 6, "the rest": 5}, "other_spins_edge_below_the_valence_band_top_eV": 0.12, "other_spins_edge_above_the_conduction_band_bottom_eV": 0.12, "top_and_bottom_have_opposite_spins": false}, "ground_state": {"method": "r²SCAN+U", "program": "our DFT code", "energy_above_hull_meV_per_atom": 50, "magnetic_order": "ferrimagnetic", "kind_of_order_is_decided_in_this_method": false}, "notes_on_the_results": {"notes": ["The highest energy at which Cs 5p holds most of the states is −5.60 eV, and the next band begins 0.45 eV above that.", "The remaining notes are on the crystal's structure and ground state.", "The magnetic order is undecided, since the lowest states are too close to rank with confidence."]}, "run_times": {"this_property": ["Our DFT code, r²SCAN+U single point with density of states (13 atoms, 5×5×5 k-mesh, 1,100-point k-mesh for the density of states, spin-polarised): 1.8 min on 16 vCPUs (Intel Xeon)."]}}